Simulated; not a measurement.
{"formula": "NpSiH", "space_group": "Cmcm", "property": "Mössbauer parameters", "of": {"nucleus": "237Np"}, "method": {"name": "r²SCAN", "program": "dft", "known_error": "In our tests its isomer shifts missed 6 measured ones by 6 mm/s on average, of a range of 92."}, "notes": ["The parameters are for atoms at rest. They are calculated with harder PAW data than usual. Velocities are for the γ ray of 59.54 keV. The coupling is eQVzz, for the ground level's tabulated quadrupole moment Q of +3886 mb (Stone, IAEA, INDC(NDS)-0833, 2021).", "The isomer shift is against NpAl₂, from the density at the nucleus by a straight line that is fitted to the measured shifts of 6 sites. So few sites, of which only one is in a metal, make the known error itself unsure. The one of Np(VI) was missed by 16 mm/s when it was left out of the fit. We haven't compared this nucleus's calculated couplings with measured ones.", "Spin–orbit coupling is left out, which can move the gradients at and beside Np. In our tests it moved some heavy elements' by next to nothing, and Bi's in Bi₂Se₃ by over half.", "The gradients are those of the magnetic state, whose order, uneven filling of the orbitals or slight distortion can give a site a gradient or an asymmetry that the structure's symmetry forbids.", "The remaining notes are on the crystal's structure and ground state.", "A partly filled 5f shell has several states in r²SCAN, and a calculation can end in one that is up to 0.1 eV per atom above the lowest, with another gap and another ranking of the magnetic orders. In our tests, r²SCAN's volumes for metals with moments on uranium, plutonium or americium ran from 6% too small to 15% too large.", "The ground state's moments on neptunium are the spins alone, without the orbital moments that spin–orbit coupling brings. The real moments on neptunium, and their order, may be quite different, and in many such metals they vanish.", "DFT can miss strong correlation in the 5f bands of neptunium, so the real states at the Fermi level may be quite different.", "r²SCAN can give a metal moments that are too large, or that the real one lacks, and can choose the wrong order."], "caution": "The crystal's structure or ground state is in some doubt; see the notes after the results.", "structure": {"cell": {"a": 4.137, "b": 11.295, "c": 3.965}, "sites": [["Np", "4c", 0, 0.1511, 0.25], ["Si", "4c", 0, 0.4406, 0.25], ["H", "4c", 0, 0.7443, 0.25]], "relaxed_in": "r²SCAN", "starting_structure": "a calculated one from the Alexandria database"}, "values": {"sites": {"Np": {"isomer_shift_mm_per_s": 14, "quadrupole_coupling_mm_per_s": null}}}, "ground_state": {"method": "r²SCAN", "program": "dft", "energy_above_hull_meV_per_atom": 0, "magnetic_order": "ferromagnetic", "kind_of_order_is_decided_in_this_method": false}, "notes_on_the_results": {"notes": ["At Np the calculation gives a quadrupole coupling eQVzz of −17.37 mm/s, from Vzz = −8.88 along c and η = 0.18, with Vzz in 10²¹ V/m².", "No quadrupole coupling is given as a value, since the f shell may be partly filled, and this calculation can't be relied on for which of its orbitals are filled.", "No hyperfine field is given, since at Np it usually comes mostly from the 5f electrons' orbital moment, which needs spin–orbit coupling.", "The remaining notes are on the crystal's structure and ground state.", "The magnetic order is undecided, since the lowest states are too close to rank with confidence.", "Spin–orbit coupling takes the ground state's density of states at the Fermi level from 0.22 to 0.27 per eV per atom."]}, "run_times": {"this_property": ["r²SCAN single point with electric field gradients, 2 runs (6 atoms, spin-polarised, 800 eV cutoff): 2.0 min (2,112 k-points) and 4.3 min (4,160 k-points) on 16 vCPUs (Intel Xeon)."]}}